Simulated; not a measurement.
{"formula": "Zr2TiSi2", "space_group": "P4/mbm", "property": "relaxed structure and formation energy", "method": {"name": "r²SCAN", "program": "dft", "known_error": "On alloys and other crystals with few anions or none in our tests, it missed measured formation enthalpies by 0.05 eV per atom and volumes by 1.5% on average. Its competing phases and elements may have used one too. Put on one zero, their energies agreed within 0.13 meV per atom in nine of ten, but about one magnetic run in fifty ended in another state."}, "notes": ["A learned potential took the relaxation's first steps, and DFT finished it. No distortion of lower symmetry was looked for, except any that an order of spins or orbitals brings, so the crystal may be unstable against one.", "The hull is built from a list of measured and predicted phases of these elements, in the same method. Most of those were relaxed by a learned potential and then loosely by DFT, which in a few left the potential's cell as it was.", "In our tests the cohesive energies of 22 transition metals missed by 0.4 eV per atom on average, and a compound carries its elements' errors in proportion.", "The states at the Fermi level are averaged over about 0.1 eV.", "The formation energy is relative to ω-Zr (lower in r²SCAN than its usual form), ω-Ti (lower in r²SCAN than its usual form) and diamond Si.", "Our list of phases has no other structure of this formula, so none was compared.", "r²SCAN can give a metal moments that are too large, or that the real one lacks, and can choose the wrong order."], "values": {"formation_energy_eV_per_atom": -0.9, "energy_above_hull_meV_per_atom": 21, "cohesive_energy_eV_per_atom": 5.98, "band_gap_eV": 0.0, "states_at_fermi_level_per_eV_per_atom": 0.39, "unenhanced_sommerfeld_coefficient_mJ_per_K2_per_mol_of_atoms": 0.92, "density_g_per_cm3": 5.35, "volume_Å3_per_atom": 17.77, "magnetic_order": "antiferromagnetic", "kind_of_order_is_decided_in_this_method": true, "net_moment_μB_per_formula_unit": 0.0, "dimensions_of_bonding": 3, "is_polar": false, "nearest_neighbours_Å": {"Si–Si": 2.44, "Ti–Si": 2.71, "Zr–Si": 2.71}, "neighbours": {"Zr": "6 Si (2 at 2.71 and 4 at 2.81 Å), 4 Ti at 3.16 Å and 5 Zr (1 at 3.38 and 4 at 3.59 Å)", "Ti": "4 Si at 2.71 Å and 8 Zr at 3.16 Å [distorted cuboctahedron]", "Si": "1 Si at 2.44 Å, 6 Zr (2 at 2.71 and 4 at 2.81 Å) and 2 Ti at 2.71 Å"}, "shortest_distances_of_other_pairs_Å": {"Ti–Ti": 3.77}, "lowest_mixture_of_other_formulas": [{"formula": "Zr3Ti2Si3", "space_group": "P6_3/mcm", "share_of_atoms": 0.457, "formation_energy_eV_per_atom": -0.894, "structure_is_from": "the Materials Project"}, {"formula": "Zr3Si2", "space_group": "P4/mbm", "share_of_atoms": 0.286, "formation_energy_eV_per_atom": -0.928, "structure_is_from": "the Materials Project"}, {"formula": "Zr2Ti3Si4", "space_group": "P2_1/c", "share_of_atoms": 0.257, "formation_energy_eV_per_atom": -0.961, "structure_is_from": "Alexandria"}], "energy_above_that_mixture_meV_per_atom": 21}, "structure": {"cell": {"a": 6.87, "c": 3.765}, "sites": [["Zr", "4g", 0.1738, 0.6738, 0], ["Ti", "2b", 0, 0, 0.5], ["Si", "4h", 0.3744, 0.8744, 0.5]], "relaxed_in": "r²SCAN", "before_relaxation": {"source": "a calculated one from the Alexandria database", "space_group": "P4/mbm", "cell": {"a": 6.874, "c": 3.758}, "sites": [["Zr", "4g", 0.1741, 0.6741, 0], ["Ti", "2b", 0, 0, 0.5], ["Si", "4h", 0.3744, 0.8744, 0.5]]}}, "notes_on_the_results": {"notes": ["The relaxed crystal is itself among the listed phases, one from Alexandria."]}, "run_times": {"relaxation_and_ground_state": ["The learned potential PET-MAD, first guess at the structure, which DFT may not use (10 atoms): 10 s on 4 vCPUs (Intel Xeon).", "r²SCAN single point, 6 runs (10 atoms): from 10 s (224 k-points, light settings) to 24 s (450 k-points, spin-polarised) on 4 vCPUs, summing to 93 s.", "r²SCAN single point, 6 runs (20 atoms, spin-polarised): from 12 s to 25 s (both of those: 128 k-points, light settings) on 16 vCPUs (AMD EPYC), summing to 1.8 min.", "r²SCAN relaxation (10 atoms, 216 k-points, spin-polarised, 4 steps): 13 s on 16 vCPUs (AMD EPYC).", "r²SCAN relaxation (20 atoms, 108 k-points, spin-polarised, 5 steps): 4 s on one H100 GPU.", "r²SCAN single point (10 atoms, 224 k-points, spin-polarised, light settings): 39 s on 4 vCPUs (AMD EPYC).", "r²SCAN single point (20 atoms, 112 k-points, spin-polarised, light settings): 23 s on 16 vCPUs (AMD EPYC).", "r²SCAN single point with band energies (20 atoms, 250 k-points, bands at 88 k-points, spin-polarised): 4 s on one H100 GPU.", "Together these used 47 vCPU-minutes and 8 s of an H100."]}}